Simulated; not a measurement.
{"formula": "Dy2S3", "space_group": "Pnma", "property": "relaxed structure and ground state", "method": {"name": "SCAN", "program": "VASP 6.6.1", "in_general": "The crystal is relaxed with density functional theory in VASP, a plane-wave PAW code, using SCAN, a meta-GGA functional, with spin. DFT starts from a learned potential's guess (PET-MAD or PET-OMat) where that lies near the starting structure, and from the starting structure too where the guess goes far. A few collinear magnetic orders are tried wherever a moment survives, and the relaxation keeps the starting symmetry unless such an order lowers it. All this is at 0 K, for perfectly ordered crystals, without zero-point energy, spin–orbit coupling, a Hubbard U or long-range dispersion forces. VASP gives the energies, forces and stresses, and our own optimiser moves the atoms and the cell, with the stress corrected for the finite cutoff.", "caveats": ["Holding 4f in the core can leave false steps in formation energy against La and Lu, which keep it in the valence. We haven't measured them in SCAN. A frozen 4f shell overstates the lanthanides' contraction. In our r²SCAN tests against measured cells, insulators' volumes were typically 2% too large with Pr or Nd and 1 to 2% too small with Dy to Tm, against 0.5% too large with Y, La or Lu.", "Our PAW files hold the 4f electrons of Dy in the core, as those of a trivalent ion, so its 4f moments and levels are left out unless a method treats that shell by name."]}, "notes": ["Dy is calculated as trivalent, with its 4f electrons held in the core, so their moment and levels are left out.", "Holding 4f in the core can leave false steps in formation energy against La and Lu, which keep it in the valence. We haven't measured them in SCAN. A frozen 4f shell overstates the lanthanides' contraction. In our r²SCAN tests against measured cells, insulators' volumes were typically 2% too large with Pr or Nd and 1 to 2% too small with Dy to Tm, against 0.5% too large with Y, La or Lu."], "values": {"volume_Å3_per_atom": 21.2, "density_g_per_cm3": 6.6, "formation_energy_eV_per_atom": -2.364, "band_gap_eV": 1.02, "least_direct_gap_eV": 1.04, "magnetic_order_without_4f_moments": "none"}, "structure": {"cell": {"a": 7.267, "b": 3.857, "c": 15.123}, "sites": [["Dy", "4c", 0.1416, 0.25, 0.2045], ["Dy", "4c", 0.266, 0.25, 0.9573], ["S", "4c", 0.0106, 0.25, 0.3928], ["S", "4c", 0.1504, 0.25, 0.7815], ["S", "4c", 0.3766, 0.25, 0.5678]], "relaxed_in": "SCAN", "starting_structure": "a measured one from the Crystallography Open Database", "before_relaxation": {"space_group": "Pnma", "cell": {"a": 7.284, "b": 3.881, "c": 15.143}, "sites": [["Dy", "4c", 0.1406, 0.25, 0.2043], ["Dy", "4c", 0.2669, 0.25, 0.9571], ["S", "4c", 0.0093, 0.25, 0.3921], ["S", "4c", 0.1499, 0.25, 0.7816], ["S", "4c", 0.3754, 0.25, 0.567]]}}, "measured": ["Measured at an unlisted temperature: a = 7.284 Å, b = 3.881 Å and c = 15.143 Å (Meetsma et al., Acta Crystallographica C, 1991; COD 2000171). The relaxed volume is 1.0% smaller. In the measured cell, the relaxed fractional coordinates put every atom within 0.02 Å of its measured place."], "notes_on_the_results": {"notes": ["Relaxed Dy₂S₃: space group Pnma, 20 atoms in the primitive cell, 21.20 Å³ per atom, 6.60 g/cm³", "Neighbours: Dy1 has 8 S at 2.71 to 3.06 Å. Dy2 has 7 S at 2.70 to 2.88 Å. S1 has 5 Dy at 2.70 to 3.06 Å. S2 has 5 Dy (2 at 2.71, 1 at 2.79 and 2 at 2.88 Å). S3 has 5 Dy (2 at 2.75, 2 at 2.83 and 1 at 2.86 Å). The shortest Dy–Dy distance is 3.85 Å.", "Formation energy: −2.364 eV per atom, from hcp Dy (space group P6_3/mmc, with weak ferromagnetic 5d moments in SCAN) and orthorhombic S₈ (space group Fddd).", "Magnetism: no moments survive from a start with parallel spins. Dy's 4f moment is left out, since its 4f electrons are held in the core.", "Band gap (SCAN): 1.02 eV, indirect, from a point near k = (0.4, 0, 0) to Γ. The least direct gap is 1.04 eV, at Γ. Here k is in the reciprocal axes of the conventional cell."]}, "run_times": {"this_calculation": ["The learned potential PET-OMat, first guess at the structure, which DFT may not use (20 atoms): 9 s on 4 vCPUs (Intel Xeon).", "VASP, SCAN single point (20 atoms, 12 k-points, spin-polarised, light settings): 3.8 min on 4 vCPUs (Intel Xeon).", "VASP, SCAN single point (20 atoms, 60 k-points): 2.4 min on 16 vCPUs (AMD EPYC).", "The learned potential PET-OMat, finite-difference Hessian to precondition DFT's relaxation (20 atoms): 14 s on 4 vCPUs (AMD EPYC).", "VASP, SCAN relaxation (20 atoms, 12 k-points, 4 steps): 4.9 min on 16 vCPUs (AMD EPYC).", "VASP, SCAN single point with band energies (20 atoms, 24 k-points, bands at 110 k-points): 14 min on 16 vCPUs (AMD EPYC).", "Together these used 5.8 vCPU-hours."]}}